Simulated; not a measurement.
{"formula": "Nb3IrN", "space_group": "Cmcm", "property": "optical response and colour of a metal", "method": {"name": "r²SCAN", "program": "dft", "known_error": "In our tests on 21 metals, its reflectance near 633 nm missed the measured one by 4 percentage points in the median, but by 19 to 28 in copper, TiN and AuAl₂, and in an earlier test by 38 in VN."}, "notes": ["The spectrum is that of independent particles, without local fields or spin–orbit coupling. The free electrons' damping isn't calculated, but taken as 0.1 eV. The transitions between bands are smeared by 0.1 eV, and their lifetimes, which would smooth peaks and dips, are left out.", "A reflectance is a flat surface's at normal incidence, and the colour is that of its mirror reflection in daylight. They and ε are means over polarisations. The film is free-standing and has that mean ε, and the sunlight is AM1.5G. The sphere is far smaller than the wavelength, and a value for a range is a mean over photon energy.", "The lowest plasmon is taken as the first energy at which ε₁ rises through zero with an ε₂ under 2, or under 5 if that zero is sharp. The strongest peak of energy loss can lie far higher. Over 8 eV ε₁ often grazes zero, so the plasmon can be many eV wide, and another zero could have counted. Its energy hasn't been tested against measurement."], "values": {"unscreened_plasma_energy_of_free_electrons_eV": 3.62, "least_unscreened_plasma_energy_over_polarisations_eV": 3.27, "polarisation_of_plasmon_and_onset": "along a", "lowest_plasmon_eV": 15.35, "interband_onset_eV": null, "reflectance_percent": {"450 nm": 55, "550 nm": 56, "633 nm": 59, "650 nm": 59}, "permittivity_at_633_nm": {"ε1": -0.13, "ε2": 28}, "interband_ε2": {"0.5 eV": 101, "0.75 eV": 61, "1 eV": 44, "1.25 eV": 40, "1.5 eV": 35, "2 eV": 27, "3 eV": 19, "5 eV": 13}, "plasmonic_quality_−ε1/ε2_at_633_nm": 0.0, "colour_CIELAB": {"L*": 80, "a*": 1, "b*": 2, "C*": 2}, "sunlight_absorbed_by_an_opaque_piece_percent": 38, "daylight_through_a_10_nm_film_percent": 17, "width_of_hyperbolic_range_eV": 0.0, "absorption_of_a_small_sphere_in_water_um2_per_um3": {"400 to 700 nm": 11, "700 to 1350 nm": 3.9}, "mean_interband_ε2_from_800_to_2500_nm": 52}, "structure": {"cell": {"a": 3.088, "b": 11.053, "c": 8.612}, "sites": [["Nb", "4c", 0, 0.0384, 0.25], ["Nb", "8f", 0, 0.3707, 0.0468], ["Ir", "4c", 0, 0.7455, 0.25], ["N", "4a", 0, 0, 0]], "relaxed_in": "r²SCAN", "starting_structure": "a calculated one from the Alexandria database"}, "ground_state": {"method": "r²SCAN", "program": "dft", "energy_above_hull_meV_per_atom": 62, "magnetic_order": "none"}, "notes_on_the_results": {"notes": ["The free electrons' plasma energy is 3.62 eV (4.1 along a, 3.3 along b and 3.4 along c). The plasmon is given for light polarised along a, where the crystal conducts best. That polarisation's ε₁ first rises through zero at 1.79 eV, but with an ε₂ of 29 that is too damped to count as a plasmon. The lowest zero that is sharp, or has little loss, is the plasmon at 15.35 eV.", "For light polarised along a, the ε₂ of the transitions between bands is already over 1 at 0.3 eV, the lowest energy that is looked at, so no onset is given. A clear window, in which it stays under 1 just above the plasmon, is looked for only where the plasmon lies under 5 eV.", "At 633 nm, by axis, ε is 0.35 + 29i along a, 0.25 + 31i along b and −0.97 + 23i along c. Depending on the polarisation, it reflects 59% along a, 60% along b and 57% along c, a contrast of 4 points by the unrounded values.", "The absorption of a small sphere of it in water has no strong, clear peak between 0.5 and 5 eV, but rises to 41 μm² per μm³ by 5 eV. The sphere's plasmon needs ε₁ near −3.5 and a small ε₂.", "From 2.14 eV to 4.86 eV, ε₁ is negative for one polarisation and positive for another, and that is the widest of several such stretches. But to count as hyperbolic it has to be larger in size than ε₂ in both, and no such range is 0.05 eV wide. Within that stretch it comes nearest at 3.88 eV, where ε is −5.4 + 16i along a, −2.7 + 17i along b and 3.4 + 14i along c."]}, "run_times": {"this_property": ["r²SCAN single point with independent-particle optics (10 atoms, 432 k-points, 216-point k-mesh for the optics, 148 bands, k·p interpolation between the k-points): 2.4 min on 4 vCPUs (Intel Xeon)."]}}